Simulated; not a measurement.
{"formula": "Y4GeN3", "space_group": "P6_3/mmc", "property": "surface energy and work function", "of": {"face": "(1 0 -1 0)", "termination": "Y2GeN2, with Y4N2 at 1.01 Å beneath it as cut"}, "method": {"name": "r²SCAN on a slab", "program": "dft", "known_error": "In our r²SCAN tests, work functions were 0.2 eV too low on average and up to 0.7 (37 faces of 16 crystals), and five elements' mean surface energies within 21% of measurement; compounds' are untested."}, "notes": ["The surface stress is rough: in our test on one face of a metal, it went from 0.8 to 1.9 N/m with the mesh and the thickness.", "The cut breaks 26.8 Y–Y (3.40 to 3.49 Å), 17.9 Y–N (2.37 to 2.52 Å) and 4.5 Y–Ge (3.04 Å) bonds per nm², for the two new faces together.", "The slab is bare and stoichiometric. A learned potential (PET-OMat) chose its cut and starting positions, from which r²SCAN relaxed it, with its middle held. A reconstruction may have been missed, and no other thickness was tried."], "caution": "Some of these results are doubtful; see the notes after them.", "values": {"surface_energy_J_per_m2": 1.84, "work_function_eV": 3.54, "tensile_surface_stress_averaged_over_directions_N_per_m": -1.5, "outer_atoms_move_out_from_slab_middle_A": {"Y": -0.17, "Ge": -1.08, "N": -0.46}}, "structure": {"cell": {"a": 3.49, "c": 25.625}, "sites": [["Y", "4e", 0, 0, 0.1611], ["Y", "4f", "1/3", "2/3", 0.0535], ["Ge", "2c", "1/3", "2/3", 0.25], ["N", "2a", 0, 0, 0], ["N", "4f", "1/3", "2/3", 0.6123]], "relaxed_in": "r²SCAN", "starting_structure": "a calculated one from the Open Quantum Materials Database", "slab": {"atoms": 64, "thickness_A": 12.1, "surface_cell": {"a": 3.49, "b": 25.63, "gamma": 90.0}}}, "ground_state": {"method": "r²SCAN", "program": "dft", "energy_above_hull_meV_per_atom": 75, "magnetic_order": "none"}, "notes_on_the_results": {"notes": ["Relaxing forms new Ge–Ge bonds of 2.59 Å.", "It moves Ge atoms by up to 1.1 Å, so the values are of a face that has rearranged, and may no longer end as it was cut."]}, "run_times": {"this_property": ["The learned potential PET-OMat, first guess at the structure, which DFT may not use (16 atoms): 9 s on 4 vCPUs (AMD EPYC).", "The learned potential PET-OMat, screening and relaxations of candidate slabs, 4 runs: from 75 s (at most 112 atoms, 1 face) to 5.0 min (at most 112 atoms, 14 faces) on 16 vCPUs (AMD EPYC), summing to 12 min.", "r²SCAN relaxation in a fixed cell (160 atoms, 8 k-points, cell with vacuum, 7 steps): 18 s on one H100 GPU.", "r²SCAN relaxation in a fixed cell (64 atoms, 22 k-points, cell with vacuum, 11 steps): 2.5 min on 16 vCPUs (AMD EPYC).", "r²SCAN single point, 2 runs: 6 s (16 atoms, 1,026 k-points) and 11 s (160 atoms, 18 k-points, cell with vacuum) on one H100 GPU.", "r²SCAN single point, 2 runs: 48 s (16 atoms, 1,056 k-points) and 74 s (64 atoms, 48 k-points, cell with vacuum) on 16 vCPUs (AMD EPYC).", "r²SCAN relaxation in a fixed cell (16 atoms, 121 k-points, cell with vacuum, 5 steps): 12 s on 16 vCPUs (AMD EPYC).", "r²SCAN single point, 2 runs (16 atoms): 42 s (256 k-points, cell with vacuum) and 43 s (768 k-points) on 4 vCPUs (Intel Xeon).", "Together these used 4.5 vCPU-hours and 35 s of an H100.", "These runs were for 3 cuts of its faces together."]}}